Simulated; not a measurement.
{"formula": "Hg7P6Br4", "space_group": "P2_1/c", "property": "refractive index and optical absorption", "method": {"name": "r²SCAN by independent particles, moved to HSE06's gap, without excitons, local fields, phonons or spin–orbit coupling", "program": "dft", "known_error": "In our tests on 54 crystals with direct gaps over 1.2 eV, it missed the refractive index measured below the gap by 3% on average, while Abbe numbers were about a quarter too high, and absorption near the edge was often only half the measured."}, "notes": ["If p, d or f levels of Hg form a band edge, spin–orbit coupling mixes them, which can brighten a weak or forbidden transition, though not one that parity forbids, and can shrink the spread between polarisations.", "The onsets share the error of HSE06's gap. In our tests on 150 semiconductors to which it gave 1 to 4 eV, HSE06 missed the measured gap by 0.3 eV on average, and was up to about 1 eV too narrow in ionic ones.", "The remaining notes are on the crystal's structure and ground state.", "The gap in r²SCAN is typically 20 to 30% too narrow, by our tests."], "caution": "Some of these results are doubtful; see the notes after them.", "structure": {"cell": {"a": 8.384, "b": 8.199, "c": 14.389, "beta": 117.02}, "sites": [["Hg", "2a", 0, 0, 0], ["Hg", "4e", 0.0237, 0.1109, 0.2931], ["Hg", "4e", 0.2969, 0.6422, 0.0088], ["Hg", "4e", 0.4963, 0.5579, 0.3265], ["P", "4e", 0.258, 0.739, 0.7593], ["P", "4e", 0.2669, 0.6442, 0.6198], ["P", "4e", 0.314, 0.5211, 0.8577], ["Br", "4e", 0.1908, 0.1333, 0.6157], ["Br", "4e", 0.2715, 0.0975, 0.9176]], "relaxed_in": "r²SCAN", "starting_structure": "a calculated one from the Materials Cloud three-dimensional crystals database, as copied in the data set Massive Atomic Diversity"}, "values": {"refractive_index_at_long_wavelengths": 2.77, "electronic_permittivity": 7.68, "refractive_index_at_589_nm": 3.09, "refractive_index_at_589_nm_by_polarisation": {"at 7° from c": 3.07, "nearly perpendicular to the bc plane": 3.09, "along b": 3.1}, "birefringence_at_long_wavelengths": 0.034, "birefringence_at_589_nm": 0.037, "abbe_number": null, "onset_of_direct_absorption_at_1_per_μm_eV": 2.78, "onset_above_band_gap_eV": 0.44, "onset_of_direct_absorption_at_10_per_μm_eV": 2.96, "direct_absorption_at_589_nm_per_μm": 0, "efficiency_of_an_ideal_solar_cell_0.5_μm_thick_by_direct_absorption_percent": 7.0}, "ground_state": {"method": "r²SCAN", "program": "dft", "energy_above_hull_meV_per_atom": 0, "magnetic_order": "none"}, "notes_on_the_results": {"notes": ["Every transition is moved up by 0.47 eV, which makes the least direct gap 2.34 eV, as in HSE06. That is also its band gap.", "The transition across r²SCAN's least direct gap, at Γ, is weak: its Kane energy 2|p|²/m is 0.08 eV, as a mean over polarisations. The first transition at that point whose mean Kane energy is 1 eV or more lies 0.53 eV higher.", "Direct absorption that is under 1 per μm, but can still matter in a thick piece, begins at the least direct gap of 2.34 eV.", "Some polarisation reaches 1 per μm at 2.74 eV, and at 2.84 eV all of them do, a spread of 0.10 eV. The first polarisation lies at 50° from c and the last at 27° from c, 77° apart.", "Up to 9 eV, the mean ε₂, smoothed by 0.1 eV, has a peak of 13 at 4.3 eV.", "The mean index rises by 0.3466 from 656 to 486 nm, for an Abbe number of 6.0, which doesn't count, since the crystal absorbs at or near those wavelengths.", "Sunlight (AM1.5G) offers 8.3 mA/cm² above the band gap of 2.34 eV, of which a film 500 nm thick on a mirror, with no reflection at its front, absorbs 3.7. With only the radiative loss of a perfect absorber with that gap, a film's efficiency would be 7.0%.", "Spin–orbit coupling, which is left out, widens the least direct gap by 0.06 eV, and may move the onsets by as much."]}, "run_times": {"this_property": ["HSE06 single point with band energies (34 atoms, 12 k-points, bands at 5 k-points): 65 s on 32 vCPUs (AMD EPYC).", "r²SCAN single point with independent-particle optics (34 atoms, 24 k-points, 12-point k-mesh for the optics, 357 bands, k·p interpolation between the k-points): 81 s on 16 vCPUs (AMD EPYC).", "r²SCAN single point with independent-particle optics (34 atoms, 24 k-points, 1 k-point for the optics, 60 empty bands): 30 s on 16 vCPUs (AMD EPYC).", "Together these used 64 vCPU-minutes."]}}